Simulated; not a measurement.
{"formula": "SiP2S6", "space_group": "R3", "property": "Bader charges", "method": {"name": "r²SCAN+rVV10, with Bader's analysis of the density", "program": "our DFT code", "known_error": "In our tests on over 100 crystals, our DFT code's and VASP's mean charges of an element differed by 0.01 e in the median, and by about 0.3 e at most, in perchlorates, where our DFT code's match a calculation with all the electrons."}, "notes": ["A Bader charge is not an oxidation state: in a salt it's usually smaller, and in an alloy it also counts how the atoms share the space.", "Our own script averages the atoms' charges, and gives any maximum of the density on a bond between two like atoms of a non-metal or metalloid to those atoms.", "The remaining notes are on the crystal's structure and ground state.", "The gap in r²SCAN+rVV10 is typically 20 to 30% too narrow, by our tests."], "values": {"mean_charges_e": {"Si": 2.32, "P": 1.15, "S": -0.77}, "mean_basin_volumes_Å3": {"Si": 6.6, "P": 11.4, "S": 25.9}}, "structure": {"cell": {"a": 5.808, "c": 18.972}, "sites": [["Si", "3a", 0, 0, 0], ["P", "3a", 0, 0, 0.276], ["P", "3a", 0, 0, 0.3897], ["S", "9b", 0.0093, 0.3102, 0.0811], ["S", "9b", 0.0088, 0.6999, 0.9186]], "relaxed_in": "r²SCAN+rVV10", "starting_structure": "a calculated one from the Alexandria database"}, "ground_state": {"method": "r²SCAN+rVV10", "program": "our DFT code", "energy_above_hull_meV_per_atom": 41, "magnetic_order": "none"}, "run_times": {"this_property": ["Our DFT code, r²SCAN+rVV10 single point with Bader charges (9 atoms, 245 k-points): 24 s on 4 vCPUs (AMD EPYC)."]}}